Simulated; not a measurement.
{"formula": "SrPbO3", "space_group": "Pnma", "property": "relaxed structure and ground state", "method": {"name": "vdW-DF3-opt2", "program": "VASP 6.6.1", "in_general": "The crystal is relaxed with density functional theory in VASP, a plane-wave PAW code, using vdW-DF3-opt2, a nonlocal van der Waals functional, with spin. DFT starts from a learned potential's guess (PET-MAD or PET-OMat) where that lies near the starting structure, and from the starting structure too where the guess goes far. A few collinear magnetic orders are tried wherever a moment survives, and the relaxation keeps the starting symmetry unless such an order lowers it. All this is at 0 K, for perfectly ordered crystals, without zero-point energy, spin–orbit coupling or a Hubbard U. VASP gives the energies, forces and stresses, and our own optimiser moves the atoms and the cell, with the stress corrected for the finite cutoff."}, "structure": {"cell": {"a": 6.065, "b": 8.386, "c": 5.895}, "sites": [["Sr", "4c", 0.053, 0.25, 0.4859], ["Pb", "4a", 0, 0, 0], ["O", "4c", 0.4584, 0.25, 0.6043], ["O", "8d", 0.2024, 0.5545, 0.6985]], "relaxed_in": "vdW-DF3-opt2", "starting_structure": "a measured one from the Crystallography Open Database", "before_relaxation": {"space_group": "Pnma", "cell": {"a": 5.964, "b": 8.32, "c": 5.86}, "sites": [["Sr", "4c", 0.0453, 0.25, 0.4879], ["Pb", "4a", 0, 0, 0], ["O", "4c", 0.4654, 0.25, 0.6129], ["O", "8d", 0.204, 0.553, 0.7046]]}}, "values": {"volume_Å3_per_atom": 14.99, "density_g_per_cm3": 7.59, "formation_energy_eV_per_atom": -1.916, "band_gap_eV": 0.85, "least_direct_gap_eV": 0.85, "magnetic_order": "none"}, "measured": ["Measured at an unlisted temperature: a = 5.964 Å, b = 8.320 Å and c = 5.860 Å (Zeitschrift für Naturforschung B 30, 277, 1975; COD 2002889). The relaxed volume is 3.1% larger. In the measured cell, the relaxed fractional coordinates put every atom within 0.07 Å of its measured place."], "notes_on_the_results": {"notes": ["Relaxed SrPbO₃: space group Pnma, 20 atoms in the primitive cell, 14.99 Å³ per atom, 7.59 g/cm³", "Neighbours: Sr has 8 O at 2.48 to 2.99 Å [1 more O at 3.53 Å]. Pb has 6 O (4 at 2.20 and 2 at 2.21 Å) [PbO₆ octahedron]. O1 has 2 Pb at 2.20 Å (145° apart) and 2 Sr at 2.48 and 2.56 Å. O2 has 2 Pb at 2.20 and 2.21 Å (147° apart) and 3 Sr (1 at 2.50, 1 at 2.79 and 1 at 2.99 Å). The shortest Sr–Pb distance is 3.43 Å.", "Formation energy: −1.916 eV per atom, from fcc Sr (space group Fm-3m), fcc Pb (space group Fm-3m) and O₂ molecules.", "Magnetism: no moments survive from a start with parallel spins.", "Band gap (vdW-DF3-opt2): 0.85 eV, direct, at Γ. The valence bands are as high at the zone-boundary point k = (0.5, 0, 0.5), to within 0.01 eV. Here k is in the reciprocal axes of the conventional cell."]}, "run_times": {"this_calculation": ["VASP, vdW-DF3-opt2 single point, 2 runs (20 atoms): 76 s (3×3×3 k-mesh, spin-polarised, light settings) and 97 s (72 k-points) on 32 vCPUs (Intel Xeon).", "The learned potential PET-OMat, finite-difference Hessian to precondition DFT's relaxation (20 atoms): 11 s on 4 vCPUs (AMD EPYC).", "VASP, vdW-DF3-opt2 relaxation (20 atoms, 36 k-points, 4 steps): 3.1 min on 32 vCPUs (Intel Xeon).", "VASP, vdW-DF3-opt2 single point with band energies (20 atoms, 72 k-points, bands at 129 k-points): 7.4 min on 32 vCPUs (AMD EPYC).", "Together these used 7.1 vCPU-hours."]}}